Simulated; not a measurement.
{"formula": "C7H7ClN2", "space_group": "Cc", "property": "relaxed structure and formation energy", "method": {"name": "r²SCAN+rVV10", "program": "dft", "known_error": "On molecular and organic crystals with hydrogen in our tests, none with a Hubbard U, it put 14 formation energies 0.1 eV per atom below their measured enthalpies, and made volumes 5% too small, on average. Its competing phases and elements may have used any of our builds. Put on one zero, their energies agreed within 0.13 meV per atom in nine of ten, but about one magnetic run in fifty ended in another state."}, "notes": ["The hull is built from a list of measured and predicted phases of these elements, in the same method. Most of those were relaxed by a learned potential and then loosely by DFT, which in a few left the potential's cell as it was.", "The formation energy leaves out zero-point energy, which matters with so much hydrogen, and in our tests those of compounds rich in N–H bonds lay 0.06 to 0.19 eV per atom below their measured enthalpies.", "The cohesive energy is relative to free atoms, and not to free molecules.", "An organic compound can lie far above the hull and still keep, since its bonds change only over high barriers.", "The groups are judged by their atoms' distances, and leave out bonds to metals.", "A label such as C1 counts that element's sites, in the structure's order.", "The formation energy is relative to graphite, H₂ molecules, N₂ molecules and Cl₂ molecules.", "Our list of phases has no other structure of this formula, so none was compared.", "In a crystal of molecules, the gap in r²SCAN+rVV10 was typically 35 to 45% narrower than by G₀W₀ in our tests."], "structure": {"cell": {"a": 5.598, "b": 15.18, "c": 8.051, "beta": 94.59}, "sites": [["C", "4a", 0, 0.0318, 0], ["C", "4a", 0.0318, 0.0589, 0.4786], ["C", "4a", 0.1617, 0.091, 0.9413], ["C", "4a", 0.2258, 0.0888, 0.3944], ["C", "4a", 0.3566, 0.0604, 0.8613], ["C", "4a", 0.3691, 0.3825, 0.0482], ["C", "4a", 0.3878, 0.0295, 0.337], ["H", "4a", 0.1004, 0.2045, 0.2883], ["H", "4a", 0.1364, 0.1611, 0.9579], ["H", "4a", 0.2595, 0.2195, 0.4731], ["H", "4a", 0.4039, 0.1949, 0.3006], ["H", "4a", 0.3501, 0.4443, 0.5644], ["H", "4a", 0.4825, 0.1067, 0.8147], ["H", "4a", 0.5355, 0.0543, 0.2712], ["N", "4a", 0.2352, 0.3374, 0.1101], ["N", "4a", 0.2509, 0.1821, 0.3619], ["Cl", "4a", 0.2372, 0.2913, 0.6816]], "relaxed_in": "r²SCAN+rVV10", "before_relaxation": {"source": "a measured one from the Crystallography Open Database", "space_group": "Cc", "cell": {"a": 5.658, "b": 15.406, "c": 8.234, "beta": 93.18}, "sites": [["C", "4a", 0, 0.0278, 0], ["C", "4a", 0.0298, 0.0612, 0.4801], ["C", "4a", 0.1599, 0.0849, 0.9388], ["C", "4a", 0.22, 0.0915, 0.3949], ["C", "4a", 0.3505, 0.0546, 0.8578], ["C", "4a", 0.3663, 0.3808, 0.051], ["C", "4a", 0.3797, 0.0341, 0.3349], ["H", "4a", 0.1212, 0.2039, 0.3058], ["H", "4a", 0.1402, 0.1407, 0.9518], ["H", "4a", 0.2482, 0.2177, 0.4608], ["H", "4a", 0.3692, 0.2001, 0.3188], ["H", "4a", 0.3702, 0.4557, 0.5708], ["H", "4a", 0.4632, 0.0959, 0.8178], ["H", "4a", 0.4942, 0.0575, 0.2768], ["N", "4a", 0.2362, 0.3372, 0.1128], ["N", "4a", 0.244, 0.1842, 0.3653], ["Cl", "4a", 0.2368, 0.2915, 0.6839]]}}, "values": {"formation_energy_eV_per_atom": -0.106, "energy_above_hull_meV_per_atom": 229, "cohesive_energy_eV_per_atom": 4.88, "band_gap_eV": 3.54, "gap_is_direct": false, "least_direct_gap_eV": 3.66, "density_g_per_cm3": 1.51, "volume_Å3_per_atom": 10.03, "magnetic_order": "none", "covalent_groups_of_non_metals_per_formula_unit": {"C7H7N2": 1}, "dimensions_of_bonding": 0, "is_polar": true, "nearest_neighbours_Å": {"H–N": 1.04, "C–H": 1.08, "C–N": 1.16, "C–C": 1.38, "H–Cl": 2.01}, "neighbours": {"C1, C3, C5 and C7": "1 H at 1.08 Å and 2 C at 1.38 to 1.40 Å (C–C–C 120°)", "C2": "3 C (2 at 1.40 and 1 at 1.42 Å)", "C4": "2 C at 1.38 and 1.40 Å and 1 N at 1.45 Å", "C6": "1 N at 1.16 Å and 1 C at 1.42 Å (N–C–C 177°)", "H1, H3 and H4": "1 N at 1.04 to 1.06 Å, facing 1 Cl at 2.01 to 2.17 Å (N–H···Cl 159 to 174°)", "H2, H5, H6 and H7": "1 C at 1.08 Å", "N1": "1 C at 1.16 Å", "N2": "3 H (1 at 1.04, 1 at 1.05 and 1 at 1.06 Å) and 1 C at 1.45 Å", "Cl": "1 H at 2.01 Å"}, "lowest_mixture_of_other_formulas": [{"formula": "C", "share_of_atoms": 0.412}, {"formula": "NH4Cl", "space_group": "P-43m", "share_of_atoms": 0.353, "formation_energy_eV_per_atom": -0.706, "structure_is_from": "the Materials Project"}, {"formula": "NH3", "space_group": "P2_13", "share_of_atoms": 0.235, "formation_energy_eV_per_atom": -0.365, "structure_is_from": "the Materials Project"}], "energy_above_that_mixture_meV_per_atom": 229}, "measured": ["Measured at an unlisted temperature: a = 5.658 Å, b = 15.406 Å, c = 8.234 Å and β = 93.18° (Oueslati et al., Zeitschrift für Kristallographie - New Crystal Structures 220, 365, 2005; COD 8101790). The relaxed volume is 4.8% smaller. In the measured cell, the relaxed fractional coordinates put every atom but H within 0.10 Å of its measured place, and every H within 0.33 Å. A measured place of H is often rough, above all where it was found with X-rays, which hardly see H and put it too near the atom that it is bonded to.", "Measured: volume 10.54 Å³/atom (293 K, diffraction)."], "notes_on_the_results": {"notes": ["DFT reaches this structure both by itself and after a learned potential has taken the relaxation's first steps. No distortion of lower symmetry was looked for, except any that an order of spins or orbitals brings, so the crystal may be unstable against one.", "The strongest bonds, judged by their lengths, form separate C₇H₇N₂ groups and single Cl atoms, and the shortest contact between those is H–Cl at 2.01 Å. Between atoms other than H it is N–Cl at 3.07 Å.", "No moments survive from a start with parallel spins.", "The band gap is indirect, from a point near k = (0.49, 0, −0.04) to Γ. The least direct gap lies at Γ. Here k is in the reciprocal axes of the conventional cell."]}, "run_times": {"relaxation_and_ground_state": ["The learned potential PET-MAD, first guess at the structure, which DFT may not use (34 atoms): 20 s on 4 vCPUs (AMD EPYC).", "r²SCAN+rVV10 single point, 2 runs (34 atoms, 24 k-points, spin-polarised): 10 to 11 s each on 16 vCPUs (AMD EPYC).", "r²SCAN+rVV10 relaxation, 4 runs (34 atoms): from 15 s (128 k-points, 2 steps) to 20 s (24 k-points, 11 steps) on 16 vCPUs (AMD EPYC), summing to 70 s.", "r²SCAN+rVV10 single point with band energies, 3 runs (34 atoms, 24 k-points): from 8 s (bands at 15 k-points) to 14 s (bands at 68 k-points) on 16 vCPUs (AMD EPYC), summing to 31 s.", "Together these used 34 vCPU-minutes."]}}